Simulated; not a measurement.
{"formula": "HfAu8", "space_group": "I4/mmm", "property": "Bader charges", "method": {"name": "r²SCAN, with Bader's analysis of the density", "program": "our DFT code", "known_error": "In our tests on over 100 crystals, our DFT code's and VASP's mean charges of an element differed by 0.01 e in the median, and by about 0.3 e at most, in perchlorates, where our DFT code's match a calculation with all the electrons."}, "notes": ["Sites are numbered by element in the order of the structure's list, and are given only where an element's atoms differ by 0.05 e or more.", "A Bader charge is not an oxidation state: in a salt it's usually smaller, and in an alloy it also counts how the atoms share the space.", "Our own script averages the atoms' charges, and gives any maximum of the density on a bond between two like atoms of a non-metal or metalloid to those atoms.", "Electrons between the atoms, as in an electride, count as an atom's unless the density has a maximum there.", "The values leave out spin–orbit coupling."], "values": {"mean_charges_e": {"Hf": 2.01, "Au": -0.25}, "charges_of_unlike_sites_e": {"Au1": -0.32, "Au2": -0.18}, "mean_basin_volumes_Å3": {"Hf": 12.3, "Au": 18.6}}, "structure": {"cell": {"a": 8.909, "c": 4.059}, "sites": [["Hf", "2a", 0, 0, 0], ["Au", "8h", 0.3372, 0.3372, 0], ["Au", "8i", 0.3298, 0, 0]], "relaxed_in": "r²SCAN", "starting_structure": "a calculated one from the Alexandria database"}, "ground_state": {"method": "r²SCAN", "program": "our DFT code", "energy_above_hull_meV_per_atom": 64, "magnetic_order": "none"}, "run_times": {"this_property": ["Our DFT code, r²SCAN single point with Bader charges (9 atoms, 648 k-points): 28 s on 4 vCPUs (AMD EPYC)."]}}